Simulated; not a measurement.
{"formula": "(NH4)2C6O8N6", "space_group": "C2/m", "property": "refractive index and optical absorption", "method": {"name": "r²SCAN+rVV10 by independent particles, moved to HSE06's gap, without excitons, local fields, phonons or spin–orbit coupling", "program": "dft", "known_error": "In our tests on three crystals of molecules or rare-gas atoms the refractive index was 6 to 9% too high, partly because their relaxed cells are denser than the measured ones."}, "notes": ["Local fields, which are strong in a molecule or a molecular ion, would lower the index most along its bonds, and can halve the birefringence, though they hardly changed a carbonate's.", "The onsets rest on HSE06's gap, which is too narrow in such crystals, and leave out excitons, which lower a real edge and so take back much of that error, or reverse it. In our two tests, that gap lay 0.3 and 0.4 eV above the measured edge of absorption.", "Coordinates of k are in the reciprocal axes of the conventional cell."], "caution": "Some of these results are doubtful; see the notes after them.", "structure": {"cell": {"a": 12.098, "b": 9.772, "c": 5.105, "beta": 114.48}, "sites": [["C", "4g", 0, 0.0731, 0], ["C", "8j", 0.0795, 0.1098, 0.8693], ["H", "4i", 0.2449, 0, 0.6521], ["H", "4i", 0.3958, 0, 0.7839], ["H", "8j", 0.1814, 0.413, 0.5162], ["O", "8j", 0.0586, 0.3424, 0.8246], ["O", "8j", 0.1845, 0.2421, 0.683], ["N", "4i", 0.1261, 0, 0.7958], ["N", "4i", 0.3189, 0, 0.598], ["N", "8j", 0.109, 0.2389, 0.7909]], "relaxed_in": "r²SCAN+rVV10", "starting_structure": "a measured one from the Crystallography Open Database"}, "values": {"refractive_index_at_long_wavelengths": 2.09, "electronic_permittivity": 4.57, "refractive_index_at_589_nm": 2.77, "refractive_index_at_589_nm_by_polarisation": {"at 47° from c": 1.58, "at 23° from a": 2.52, "along b": 4.21}, "birefringence_at_long_wavelengths": 1.094, "birefringence_at_589_nm": 2.635, "abbe_number": null, "onset_of_direct_absorption_at_1_per_μm_eV": 1.97, "onset_above_band_gap_eV": 0.33, "onset_of_direct_absorption_at_10_per_μm_eV": 2.11, "direct_absorption_at_589_nm_per_μm": 9.8, "efficiency_of_an_ideal_solar_cell_0.5_μm_thick_by_direct_absorption_percent": 18.6}, "ground_state": {"method": "r²SCAN+rVV10", "program": "dft", "energy_above_hull_meV_per_atom": 527, "magnetic_order": "none"}, "notes_on_the_results": {"notes": ["Every transition is moved up by 0.55 eV, which makes the least direct gap 1.97 eV, as in HSE06. The band gap in HSE06 is 1.64 eV, and without phonons nothing is absorbed between the two.", "The transition across r²SCAN+rVV10's least direct gap, at a point near k = (1.24, 0, −0.37), is weak: its Kane energy 2|p|²/m is 0.57 eV, as a mean over polarisations. No transition at that point up to 3.0 eV higher has a mean Kane energy of 1 eV.", "Some polarisation reaches 1 per μm at 1.97 eV, and at 2.61 eV all of them do, a spread of 0.64 eV. The first polarisation lies along b and the last at 37° from c, 90° apart.", "Up to 9 eV, the mean ε₂, smoothed by 0.1 eV, has 5 peaks, of which the lowest in energy and the most prominent are 6.0 at 2.6 eV, 3.0 at 4.1 eV, 3.5 at 4.8 eV and 3.6 at 7.0 eV.", "Light of 589 nm lies above the direct gap, so the index there is the real part of a complex one, which we haven't tested and which can change fast with the wavelength. The mean index rises by 0.0057 from 656 to 486 nm, for an Abbe number of 306.9, which doesn't count, since the crystal absorbs at or near those wavelengths.", "The mean indices, the absorption, its onsets and the efficiency are from n and k averaged over the three principal polarisations, whose permittivities are the eigenvalues of the complex tensor. The electronic permittivity is the mean of those eigenvalues in the static limit, and so needn't be the mean index squared. At 589 nm the three polarisations have indices of 1.58, 2.52 and 4.21, and coefficients 4πk/λ of 0.28, 0.38 and 29 per μm. The onsets that are given for single polarisations are for linear ones, which needn't be these. Where the polarisations differ much, a real film or powder can be far from their mean, depending on its grains' size and orientation.", "Sunlight (AM1.5G) offers 24.5 mA/cm² above the band gap of 1.64 eV, of which a film 500 nm thick on a mirror, with no reflection at its front, absorbs 15.3 by direct transitions. With only the radiative loss of a perfect absorber with that gap, a film's efficiency would be 18.6%. With so indirect a gap a real film also absorbs with a phonon's help, as silicon does, and could be far more efficient.", "At photon energies where a polarisation has a negative ε₁ and an ε₂ under 0.05, it reflects light and hardly absorbs it, so its k counts as zero in the absorption, the onsets and the efficiency.", "The remaining notes are on the crystal's structure and ground state.", "Its volume ends 5% smaller than in the measured structure from which it began. The calculation leaves out thermal and zero-point expansion.", "In our tests on crystals of molecules, so narrow a gap in r²SCAN+rVV10 was typically 25 to 40% narrower than HSE06's, which may itself be too narrow."]}, "run_times": {"this_property": ["HSE06 single point with band energies (30 atoms, 75 k-points, bands at 6 k-points): 27 s on 16 vCPUs (AMD EPYC).", "r²SCAN+rVV10 single point with independent-particle optics (30 atoms, 75 k-points, 130 bands, k·p interpolation between the k-points): 19 s on 16 vCPUs (AMD EPYC).", "r²SCAN+rVV10 single point with independent-particle optics (30 atoms, 75 k-points, 1 k-point for the optics, 36 empty bands): 12 s on 16 vCPUs (AMD EPYC).", "Together these used 15 vCPU-minutes."]}}